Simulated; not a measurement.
{"formula": "TaNbMnB4", "space_group": "Imm2", "property": "electric field gradients and quadrupole couplings", "method": {"name": "r²SCAN", "program": "dft", "known_error": "In our tests on 74 crystals, none a known magnet or with a U, 83 quadrupole couplings lay typically 10% from the measured ones, but small ones can be far off, and in four salts with nearly degenerate d orbitals Fe's Mössbauer splittings were mostly 1.6 to 3 times too large."}, "notes": ["The gradients are for atoms at rest. Vzz is the tensor's principal value of largest size. A coupling is the size of eQVzz/h, for the isotope's tabulated quadrupole moment Q (Stone, IAEA, INDC(NDS)-0833, 2021). A site's number counts its element's sites in the structure's order.", "Spin–orbit coupling is left out, which can move the gradients at and beside Ta. In our tests it moved some heavy elements' by next to nothing, and Bi's in Bi₂Se₃ by over half.", "The gradients are those of the magnetic state, whose order, uneven filling of the orbitals or slight distortion can give a site a gradient or an asymmetry that the structure's symmetry forbids. Where it makes a site's atoms differ, the largest is given. An NQR line leaves out the hyperfine field of that order, which would split it.", "The remaining notes are on the crystal's structure and ground state.", "r²SCAN can give a metal moments that are too large, or that the real one lacks, and can choose the wrong order."], "caution": "Some of these results are doubtful; see the notes after them.", "structure": {"cell": {"a": 3.063, "b": 3.236, "c": 13.722}, "sites": [["Ta", "2a", 0, 0, 0], ["Nb", "2b", 0, 0.5, 0.3081], ["Mn", "2a", 0, 0, 0.6287], ["B", "2a", 0, 0, 0.172], ["B", "2a", 0, 0, 0.4443], ["B", "2b", 0, 0.5, 0.7397], ["B", "2b", 0, 0.5, 0.8744]], "relaxed_in": "r²SCAN", "starting_structure": "a calculated one from the Open Quantum Materials Database"}, "values": {"sites": {"Ta": {"Vzz_1e21_V_per_m2": 7.39, "asymmetry": 0.54, "isotope": "181Ta", "quadrupole_coupling_size_MHz": 566, "highest_NQR_line_MHz": 118}, "Nb": {"Vzz_1e21_V_per_m2": 3.85, "asymmetry": 0.39, "isotope": "93Nb", "quadrupole_coupling_size_MHz": 29.8, "highest_NQR_line_MHz": 4.9}, "Mn": {"Vzz_1e21_V_per_m2": -2.01, "asymmetry": 0.4, "isotope": "55Mn", "quadrupole_coupling_size_MHz": 16.0, "highest_NQR_line_MHz": 4.67}, "B1": {"Vzz_1e21_V_per_m2": 0.33, "asymmetry": 0.83, "Vzz_axis": "along b", "isotope": "11B", "quadrupole_coupling_size_MHz": 0.322, "highest_NQR_line_MHz": 0.179}, "B2": {"Vzz_1e21_V_per_m2": 0.41, "asymmetry": 0.47, "Vzz_axis": "along c", "isotope": "11B", "quadrupole_coupling_size_MHz": 0.399, "highest_NQR_line_MHz": 0.207}, "B3": {"Vzz_1e21_V_per_m2": 0.27, "asymmetry": 0.48, "Vzz_axis": "along c (towards a neighbouring B)", "isotope": "11B", "quadrupole_coupling_size_MHz": 0.265, "highest_NQR_line_MHz": 0.138}, "B4": {"Vzz_1e21_V_per_m2": -0.18, "asymmetry": 0.37, "Vzz_axis": "along b", "isotope": "11B", "quadrupole_coupling_size_MHz": 0.178, "highest_NQR_line_MHz": 0.091}}}, "ground_state": {"method": "r²SCAN", "program": "dft", "energy_above_hull_meV_per_atom": 24, "magnetic_order": "ferromagnetic"}, "notes_on_the_results": {"notes": ["By Löwdin's projections, B1's p orbital along the axis of Vzz holds 0.92 electrons, and the two across it 0.91 each on average; B2's p orbital along the axis of Vzz holds 0.90 electrons, and the two across it 0.89 each on average; B3's p orbital along the axis of Vzz holds 0.84 electrons, and the two across it 0.91 each on average. These counts move charge from anions to cations, so they compare only between sites with like neighbours, and to about 0.03 electron. In our tests an imbalance of under 0.2 electron followed the gradient poorly.", "At Ta, Nb and Mn, a coarser mesh of k-points may change the gradient by up to a quarter, or by 0.04 × 10²¹ V/m² where it is small.", "Where the asymmetry is near 1, Vzz's sign and axis say little."]}, "run_times": {"this_property": ["r²SCAN single point with electric field gradients, 2 runs (7 atoms, spin-polarised): 41 s (3,087 k-points) and 76 s (5,760 k-points) on 16 vCPUs (AMD EPYC).", "r²SCAN single point (7 atoms, 1,280 k-points, spin-polarised): 27 s on 16 vCPUs (AMD EPYC).", "Together these used 38 vCPU-minutes."]}}